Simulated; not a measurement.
{"formula": "YSc2Mg", "space_group": "P4/mmm", "property": "relaxed structure and formation energy", "method": {"name": "r²SCAN", "program": "dft", "known_error": "On alloys and other crystals with few anions or none in our tests, it missed measured formation enthalpies by 0.05 eV per atom and volumes by 1.5% on average. Its competing phases and elements may have used any of our builds. Put on one zero, their energies agreed within 0.13 meV per atom in nine of ten, but about one magnetic run in fifty ended in another state."}, "notes": ["A learned potential took the relaxation's first steps, and DFT finished it. No distortion of lower symmetry was looked for, except any that an order of spins or orbitals brings, so the crystal may be unstable against one.", "The hull is built from a list of measured and predicted phases of these elements, in the same method. Most of those were relaxed by a learned potential and then loosely by DFT, which in a few left the potential's cell as it was.", "In our tests the cohesive energies of 22 transition metals missed by 0.4 eV per atom on average, and a compound carries its elements' errors in proportion.", "The states at the Fermi level are averaged over about 0.1 eV.", "The formation energy is relative to hcp Y (ferromagnetic in r²SCAN, unlike the real metal; the moments lower that metal by about 40 meV per Y atom), hcp Sc (ferromagnetic in r²SCAN, unlike the real metal; the moments lower that metal by about 40 meV per Sc atom) and hcp Mg.", "Our list of phases has no other structure of this formula, so none was compared.", "r²SCAN can give a metal moments that are too large, or that the real one lacks, and can choose the wrong order."], "values": {"formation_energy_eV_per_atom": 0.012, "energy_above_hull_meV_per_atom": 68, "cohesive_energy_eV_per_atom": 3.46, "band_gap_eV": 0.0, "states_at_fermi_level_per_eV_per_atom": 0.8, "unenhanced_sommerfeld_coefficient_mJ_per_K2_per_mol_of_atoms": 1.9, "density_g_per_cm3": 3.2, "volume_Å3_per_atom": 26.36, "magnetic_order": "antiferromagnetic", "kind_of_order_is_decided_in_this_method": true, "net_moment_μB_per_formula_unit": 0.0, "dimensions_of_bonding": 3, "is_polar": false, "nearest_neighbours_Å": {"Sc–Mg": 3.16, "Y–Sc": 3.4}, "neighbours": {"Y": "8 Sc at 3.40 Å and 4 Y at 3.50 Å [cuboctahedron]", "Sc": "4 Mg at 3.16 Å, 4 Y at 3.40 Å and 4 Sc at 3.50 Å", "Mg": "8 Sc at 3.16 Å and 4 Mg at 3.50 Å [distorted cuboctahedron]"}, "lowest_mixture_of_other_formulas": [{"formula": "YMg", "space_group": "Pm-3m", "share_of_atoms": 0.5, "formation_energy_eV_per_atom": -0.112, "structure_is_from": "the Materials Project"}, {"formula": "Sc", "share_of_atoms": 0.5}], "energy_above_that_mixture_meV_per_atom": 68}, "structure": {"cell": {"a": 3.503, "c": 8.594}, "sites": [["Y", "1a", 0, 0, 0], ["Sc", "2h", 0.5, 0.5, 0.2714], ["Mg", "1b", 0, 0, 0.5]], "relaxed_in": "r²SCAN", "before_relaxation": {"source": "a calculated one from the Alexandria database", "space_group": "P4/mmm", "cell": {"a": 3.427, "c": 8.843}, "sites": [["Y", "1a", 0, 0, 0], ["Sc", "2h", 0.5, 0.5, 0.2705], ["Mg", "1b", 0, 0, 0.5]]}}, "run_times": {"relaxation_and_ground_state": ["The learned potential PET-MAD, first guess at the structure, which DFT may not use (4 atoms): 9 s on 4 vCPUs (AMD EPYC).", "r²SCAN single point, 20 runs: from 6 s (4 atoms, 294 k-points, light settings) to 33 s (8 atoms, 144 k-points, spin-polarised, light settings) on 4 vCPUs (Intel Xeon), summing to 5.4 min.", "r²SCAN relaxation, 5 runs (4 atoms, 384 k-points, spin-polarised): from 27 s (5 steps) to 41 s (7 steps) on 4 vCPUs (Intel Xeon), summing to 2.7 min.", "r²SCAN relaxation, 5 runs (4 atoms, 1,960 k-points, spin-polarised): from 22 s (6 steps) to 39 s (4 steps) on 16 vCPUs, summing to 2.5 min.", "r²SCAN single point with band energies (4 atoms, 1,960 k-points, bands at 205 k-points, spin-polarised): 39 s on 16 vCPUs (Intel Xeon).", "Together these used 84 vCPU-minutes."]}}